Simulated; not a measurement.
{"formula": "W3MoS8", "space_group": "P-6m2", "property": "orbital make-up of the electronic states", "method": {"name": "r²SCAN+rVV10, with Löwdin's projections of the states", "program": "our DFT code", "known_error": "In our tests on 61 crystals, our DFT code and VASP agreed within 0.05 eV on a centre and 1 point on a share nine times in ten, but another choice of orbitals often changes a share by 10 to 60% of itself, and typically moves a centre by 0.1 eV, or by 0.3 for an early metal's d and 0.7 for a metal's p."}, "notes": ["Our DFT code projects the states on free atoms' orbitals, made orthogonal by Löwdin's method, and our own script averages over energy, so counts and shares are approximate.", "A shell's centre is the mean energy of the middle 80% of its filled states, over all its element's atoms, and its marks are the means around their 10% and 90% points. Its count includes its share of the bonds, so a formally empty shell has one too.", "Energies are from the valence-band top, and states are counted down to −17 eV. A shell may have gaps between its marks, so its centre is a mean and needn't be a level. Weight in a distant band can pull a mark far out, and the centre too.", "The shares of the highest filled and the lowest empty state are means over any states that are degenerate with them. Those within 0.3 eV can differ, since a flatter band nearby can outweigh that state.", "The rest of the states lies in shells that aren't named, such as most elements' outer s, or in no orbital, as between the atoms. Most metals' empty p shells aren't projected on, so their neighbours' counts and shares take in part of that weight.", "These states are calculated without spin–orbit coupling, which would split W 5d."], "caution": "The crystal's structure or ground state is in some doubt; see the notes after the results.", "values": {"filled_shells": {"W 5d": {"electrons_per_atom": 4.9, "centre_eV": null, "lower_mark_eV": null, "upper_mark_eV": -1.3}, "Mo 4d": {"electrons_per_atom": 5.1, "centre_eV": -3.83, "lower_mark_eV": null, "upper_mark_eV": -1.3}, "S 3p": {"electrons_per_atom": 4.3, "centre_eV": -4.17, "lower_mark_eV": -6.6, "upper_mark_eV": -2.0}}, "shares_within_0.3_eV_of_the_valence_band_top_percent": {"W 5d": 51, "S 3p": 34, "Mo 4d": 8, "the rest": 7}, "shares_within_0.3_eV_of_the_conduction_band_bottom_percent": {"Mo 4d": 49, "S 3p": 30, "W 5d": 13, "the rest": 7}, "shares_of_the_highest_filled_state_percent": {"W 5d": 52, "S 3p": 33, "Mo 4d": 8, "the rest": 7}, "shares_of_the_lowest_empty_state_percent": {"Mo 4d": 80, "S 3p": 13, "the rest": 7}}, "structure": {"cell": {"a": 3.171, "c": 24.954}, "sites": [["W", "1a", 0, 0, 0], ["W", "2h", "1/3", "2/3", 0.2503], ["Mo", "1b", 0, 0, 0.5], ["S", "2g", 0, 0, 0.1876], ["S", "2g", 0, 0, 0.3129], ["S", "2h", "1/3", "2/3", 0.0626], ["S", "2h", "1/3", "2/3", 0.4376]], "relaxed_in": "r²SCAN+rVV10", "starting_structure": "a calculated one from the Alexandria database"}, "ground_state": {"method": "r²SCAN+rVV10", "program": "our DFT code", "energy_above_hull_meV_per_atom": 0, "magnetic_order": "none"}, "notes_on_the_results": {"notes": ["Part of W 5d lies far down, among the s bands, which pull its lower mark down to −9.7 eV, and can pull its centre too, which comes out at −3.96 eV, so neither is given as a value.", "Part of Mo 4d lies far down, among the s bands, which pull its lower mark down to −9.1 eV, so that isn't given as a value.", "The remaining notes are on the crystal's structure and ground state.", "The crystal's relaxation began in space group P3m1 with 12 atoms in the primitive cell, and ended within 0.03 Å of the higher symmetry of space group P-6m2.", "At its size, the gap in r²SCAN+rVV10 is typically 20 to 40% too narrow, by our tests, and can be under half the real one."]}, "run_times": {"this_property": ["Our DFT code, r²SCAN+rVV10 single point with density of states (12 atoms, 363 k-points, 1,200-point k-mesh for the density of states): 20 s on 16 vCPUs (AMD EPYC)."]}}